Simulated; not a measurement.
{"formula": "CaCoGe2O6", "space_group": "C2/c", "property": "altermagnetism and spin splitting", "method": {"name": "r²SCAN+U (U = 2.3 eV on Co)", "program": "dft", "known_error": "Its classing of a given order agreed with a second analysis for all 137 antiferromagnets in our tests, so it is as sure as the calculated order and structure."}, "notes": ["The remaining notes are on the crystal's structure and ground state.", "In our tests on oxides, the gap in r²SCAN with a U missed measured ones by 0.5 eV on average, and was about as often too wide as too narrow.", "r²SCAN+U can choose the wrong magnetic order, or give one to a crystal that really has none."], "values": {"is_altermagnet": false, "largest_spin_moment_within_a_sphere_μB": 2.62}, "measured": ["Measured: ordered moment 3.28 μB (for Co, 1.4 K, neutron powder diffraction)."], "structure": {"cell": {"a": 10.163, "b": 8.946, "c": 5.452, "beta": 105.04}, "sites": [["Ca", "4e", 0, 0.1964, 0.25], ["Co", "4e", 0, 0.5907, 0.25], ["Ge", "8f", 0.2154, 0.0984, 0.7717], ["O", "8f", 0.1089, 0.4072, 0.1362], ["O", "8f", 0.1367, 0.2631, 0.6553], ["O", "8f", 0.1413, 0.0293, 0.0144]], "relaxed_in": "r²SCAN+U (U = 2.3 eV on Co)", "starting_structure": "a calculated one from the Materials Project"}, "ground_state": {"method": "r²SCAN+U", "program": "dft", "energy_above_hull_meV_per_atom": 0, "magnetic_order": "antiferromagnetic"}, "notes_on_the_results": {"notes": ["In the calculated order, spins are parallel out to 5.45 Å, and opposed in all of the Co–Co pairs at 5.85 Å and in all at 6.77 Å. The real crystal's pattern can be another.", "It isn't an altermagnet, since a translation takes one spin's atoms to the other's, which makes the two spins' bands the same at every k-point. None of the orders that were searched is one."]}}